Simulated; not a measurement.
{"formula": "Ba4Au2Bi5", "space_group": "P2/m", "property": "Bader charges", "method": {"name": "r²SCAN+rVV10, with Bader's analysis of the density", "program": "our DFT code", "known_error": "In our tests on over 100 crystals, our DFT code's and VASP's mean charges of an element differed by 0.01 e in the median, and by about 0.3 e at most, in perchlorates, where our DFT code's match a calculation with all the electrons."}, "notes": ["Sites are numbered by element in the order of the structure's list, and are given only where an element's atoms differ by 0.05 e or more.", "A Bader charge is not an oxidation state: in a salt it's usually smaller, and in an alloy it also counts how the atoms share the space.", "Our own script averages the atoms' charges, and gives any maximum of the density on a bond between two like atoms of a non-metal or metalloid to those atoms.", "Electrons between the atoms, as in an electride, count as an atom's unless the density has a maximum there.", "The values leave out spin–orbit coupling."], "values": {"mean_charges_e": {"Ba": 1.29, "Au": -0.84, "Bi": -0.7}, "charges_of_unlike_sites_e": {"Ba1": 1.32, "Ba2": 1.26, "Bi1": -0.6, "Bi2": -0.73, "Bi3": -0.71}, "mean_basin_volumes_Å3": {"Ba": 29.3, "Au": 32.1, "Bi": 41.4}}, "structure": {"cell": {"a": 8.126, "b": 4.947, "c": 9.662, "beta": 90.84}, "sites": [["Ba", "2m", 0.2517, 0, 0.3887], ["Ba", "2m", 0.2727, 0, 0.8673], ["Au", "2n", 0.4113, 0.5, 0.6167], ["Bi", "1b", 0, 0.5, 0], ["Bi", "2n", 0.0665, 0.5, 0.6578], ["Bi", "2n", 0.3879, 0.5, 0.1294]], "relaxed_in": "r²SCAN+rVV10", "starting_structure": "a calculated one from the Alexandria database"}, "ground_state": {"method": "r²SCAN+rVV10", "program": "our DFT code", "energy_above_hull_meV_per_atom": 66, "magnetic_order": "none"}, "run_times": {"this_property": ["Our DFT code, r²SCAN+rVV10 single point with Bader charges (11 atoms, 240 k-points): 19 s on 16 vCPUs (AMD EPYC)."]}}